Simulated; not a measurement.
{"formula": "Sr2ZnSi", "space_group": "P2_1/m", "property": "orbital make-up of the electronic states", "method": {"name": "r²SCAN, with Löwdin's projections of the states", "program": "our DFT code", "known_error": "In our tests on 61 crystals, our DFT code and VASP agreed within 0.05 eV on a centre and 1 point on a share nine times in ten, but another choice of orbitals often changes a share by 10 to 60% of itself, and typically moves a centre by 0.1 eV, or by 0.3 for an early metal's d and 0.7 for a metal's p."}, "notes": ["Our DFT code projects the states on free atoms' orbitals, made orthogonal by Löwdin's method, and our own script averages over energy, so counts and shares are approximate.", "A shell's centre is the mean energy of the middle 80% of its filled states, over all its element's atoms, and its marks are the means around their 10% and 90% points. Its count includes its share of the bonds, so a formally empty shell has one too.", "In our tests against measurement (in arXiv:1505.05245 and arXiv:2007.11150), r²SCAN put the d states of Zn and Cd 1.6 to 3.2 eV too high.", "Energies are from the Fermi level, and states are counted down to −17 eV. A shell may have gaps between its marks, so its centre is a mean and needn't be a level. Weight in a distant band can pull a mark far out, and the centre too.", "Densities of states are of both spins, and are converged to about 5%, except beside narrow peaks and in dips. Those at the Fermi level are averaged over about 0.1 eV, so beside a steep edge they take in its tail.", "The rest of the states lies in shells that aren't named, such as most elements' outer s, or in no orbital, as between the atoms. Most metals' empty p shells aren't projected on, so their neighbours' counts and shares take in part of that weight.", "The empty d shell of Sr is projected on for the shares, and not for the counts.", "The d shell of Sr is wide enough to take in part of the neighbours' states, so its weight at the Fermi level can be too high."], "caution": "The crystal's structure or ground state is in some doubt; see the notes after the results.", "values": {"filled_shells": {"Zn 3d": {"electrons_per_atom": 10.0, "centre_eV": -7.29, "lower_mark_eV": -7.5, "upper_mark_eV": -7.0}, "Si 3p": {"electrons_per_atom": 4.3, "centre_eV": -1.56, "lower_mark_eV": -3.8, "upper_mark_eV": -0.5}}, "states_at_the_fermi_level_per_eV_per_atom": 0.096, "mean_states_per_eV_per_atom_in_ranges_from_the_fermi_level": {"−1.5 to 0 eV": 0.65, "−0.3 to 0 eV": 0.32, "0 to 0.3 eV": 0.092, "0 to 1.5 eV": 0.61}, "shares_at_the_fermi_level_percent": {"Sr 4d": 57, "Si 3p": 25, "the rest": 18}, "states_at_the_fermi_level_per_eV_per_atom_of_its_element": {"Sr 4d": 0.11, "Zn 3d": 0.002, "Si 3p": 0.097}}, "structure": {"cell": {"a": 6.542, "b": 4.351, "c": 8.822, "beta": 109.9}, "sites": [["Sr", "2e", 0.2084, 0.25, 0.422], ["Sr", "2e", 0.2227, 0.25, 0.9353], ["Zn", "2e", 0.6023, 0.25, 0.7722], ["Si", "2e", 0.6313, 0.25, 0.2842]], "relaxed_in": "r²SCAN", "starting_structure": "a calculated one from the Alexandria database"}, "ground_state": {"method": "r²SCAN", "program": "our DFT code", "energy_above_hull_meV_per_atom": 30, "magnetic_order": "none"}, "notes_on_the_results": {"notes": ["Within 1.5 eV of the Fermi level the density of states, per eV and atom and averaged over about 0.1 eV, is highest (1.05) at −0.90 eV. It stays above half of that from −1.63 to −0.28 eV, which reaches beyond those 1.5 eV. Within 1.5 eV of the Fermi level it is lowest (0.066) at +0.10 eV.", "The remaining notes are on the crystal's structure and ground state.", "The ground state's bands, in r²SCAN, touch or overlap only slightly, and that functional can close a real gap."]}, "run_times": {"this_property": ["Our DFT code, r²SCAN single point with density of states, 2 runs (8 atoms, 240 k-points, 1,320-point k-mesh for the density of states): 30 to 34 s each on 16 vCPUs (AMD EPYC).", "Of these, the runs added for the analysis of the shells (methods run: r²SCAN) used 9.1 vCPU-minutes.", "Of these, the runs added for the analysis of the Fermi level (methods run: r²SCAN) used 8.0 vCPU-minutes.", "A calculation may also rest on runs that weren't added for it."]}}